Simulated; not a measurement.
{"formula": "SmCu3Fe4O12", "space_group": "Im-3", "property": "relaxed structure and formation energy", "method": {"name": "r²SCAN+U (U = 2.5 eV on Fe)", "program": "our DFT code", "known_error": "On oxides and halides with a U in our tests, it missed measured formation enthalpies by 0.03 eV per atom and volumes by 1% on average. Its competing phases and elements may have used any of our builds. Put on one zero, their energies agreed within 0.13 meV per atom in nine of ten, but about one magnetic run in fifty ended in another state."}, "notes": ["A learned potential took the relaxation's first steps, and DFT finished it. No distortion of lower symmetry was looked for, except any that an order of spins or orbitals brings, so the crystal may be unstable against one.", "The hull is built from a list of measured and predicted phases of these elements, in the same method. Most of those were relaxed by a learned potential and then loosely by DFT, which in a few left the potential's cell as it was.", "The energies of the metals with a U, and of O₂, F₂ and Cl₂, each have a shift that is fitted to measured formation enthalpies.", "The measured crystal that matches it was made under high pressure, and may be only metastable at normal pressure.", "The formation energy is relative to rhombohedral Sm, fcc Cu, Fe's fitted energy and O₂'s fitted energy.", "Our list of phases has no other structure of this formula, so none was compared.", "Sm is calculated as trivalent, with its 4f electrons held in the core, so their moment and levels are left out. Its PAW file is pslibrary's, regenerated with an added f projector that was set by agreement with VASP.", "Its gap is called direct or indirect in the zone of the magnetic cell, which is twice as large as the crystal's primitive cell and folds its bands.", "In our tests on oxides, the gap in r²SCAN with a U missed measured ones by 0.5 eV on average, and was about as often too wide as too narrow.", "r²SCAN+U can choose the wrong magnetic order, or give one to a crystal that really has none."], "structure": {"cell": {"a": 7.385}, "sites": [["Sm", "2a", 0, 0, 0], ["Cu", "6b", 0, 0.5, 0.5], ["Fe", "8c", 0.25, 0.25, 0.25], ["O", "24g", 0, 0.1656, 0.31]], "relaxed_in": "r²SCAN+U (U = 2.5 eV on Fe)", "before_relaxation": {"source": "a measured one from the Crystallography Open Database", "space_group": "Im-3", "cell": {"a": 7.339}, "sites": [["Sm", "2a", 0, 0, 0], ["Cu", "6b", 0, 0.5, 0.5], ["Fe", "8c", 0.25, 0.25, 0.25], ["O", "24g", 0, 0.1755, 0.3029]]}}, "values": {"formation_energy_eV_per_atom": -1.622, "energy_above_hull_meV_per_atom": 6, "band_gap_eV": 1.0, "gap_is_direct": true, "least_direct_gap_eV": 1.0, "density_g_per_cm3": 6.24, "volume_Å3_per_atom": 10.07, "magnetic_order_without_4f_moments": "antiferromagnetic", "kind_of_order_is_decided_in_this_method": true, "net_moment_without_4f_moments_μB_per_formula_unit": 0.0, "dimensions_of_bonding": 3, "is_polar": false, "nearest_neighbours_Å": {"Cu–O": 1.86, "Fe–O": 2.0, "Sm–O": 2.6}, "neighbours": {"Sm": "12 O at 2.60 Å [SmO₁₂ icosahedron]", "Cu": "4 O at 1.86 Å [CuO₄ square, angles 82 to 98°]", "Fe": "6 O at 2.00 Å [FeO₆ octahedron]", "O": "1 Cu at 1.86 Å, 2 Fe at 2.00 Å and 1 Sm at 2.60 Å"}, "shortest_distances_of_other_pairs_Å": {"Sm–Fe": 3.2, "Cu–Fe": 3.2, "Sm–Cu": 3.69, "Cu–Cu": 3.69, "Fe–Fe": 3.69}, "lowest_mixture_of_other_formulas": [{"formula": "Fe2O3", "space_group": "R-3c", "share_of_atoms": 0.5, "formation_energy_eV_per_atom": -1.703, "structure_is_from": "the Materials Project"}, {"formula": "SmCu2O4", "space_group": "C2/c", "share_of_atoms": 0.28, "formation_energy_eV_per_atom": -1.966, "structure_is_from": "the Materials Project"}, {"formula": "SmCu7O12", "space_group": "Im-3", "share_of_atoms": 0.2, "formation_energy_eV_per_atom": -1.13, "structure_is_by_analogy": true}, {"formula": "O2", "share_of_atoms": 0.02}], "energy_above_that_mixture_meV_per_atom": 6}, "measured": ["Measured at 300 K: a = 7.339 Å (Yamada et al., Inorganic Chemistry, 2013; COD 4336925). That crystal was made under high pressure. The relaxed volume is 1.9% larger. In the measured cell, the relaxed fractional coordinates put every atom within 0.09 Å of its measured place. One Cu atom's 4 nearest O in the measured crystal lie at a mean of 1.94 Å, and in the relaxed one the same atoms lie at a mean of 1.86 Å. Either the calculation or the measurement may be at fault, since published coordinates are often much less sure than the cell.", "Measured: volume 9.88 Å³/atom (300 K, diffraction).", "Measured: volume 10.03 Å³/atom (100 K, diffraction)."], "notes_on_the_results": {"notes": ["Through its 12 O, Sm shares faces with 8 Fe, and edges with 6 Cu. Through its 4 O, Cu shares edges with 2 Sm, and corners with 8 Fe. Through its 6 O, Fe shares faces with 2 Sm, and corners with 6 Cu and 6 Fe (Fe–O–Fe 135°).", "The relaxed crystal is itself among the listed phases, one from the Materials Project, and the Materials Project or the COD lists a sample in its space group.", "Holding 4f in the core leaves false steps in formation energy from one lanthanide to the next. In our tests against measurement, and relative to La₂O₃, the sesquioxides in plain r²SCAN are bound too weakly by 0.4 eV for each Pr, 0.25 for Nd and 0.1 for Sm, and too strongly by up to 0.1 for Tb to Er and 0.2 for Tm. Gd's and Lu's, with 4f in the valence, are 0.15 and 0.2 too weak on that scale. The steps are smaller in alloys. The energy above the hull mostly cancels these steps. r²SCAN binds monovalent Cu in oxides too weakly against divalent Cu and the metal, by about 0.1 eV for each Cu atom in our test against measurement. So it makes Cu₂O unstable against CuO and Cu, though the real one is stable. A frozen 4f shell overstates the lanthanides' contraction. In our r²SCAN tests against measured cells, insulators' volumes were typically 2% too large with Pr or Nd and 1 to 2% too small with Dy to Tm, against 0.5% too large with Y, La or Lu. Sm's empty 4f level may really lie below the conduction band, and narrow the gap.", "Occupations of the d shells' natural orbitals, out of 1 for each spin, with U = 2.5 eV on Fe: Fe, majority 1.00, 0.99 × 2, 0.98 × 2 and minority 0.27 × 2, 0.11, 0.09 × 2."]}, "run_times": {"relaxation_and_ground_state": ["Our DFT code, r²SCAN+U single point, 7 runs (20 atoms): from 11 s (5×5×5 k-mesh, light settings) to 21 s (6×6×6 k-mesh, spin-polarised, light settings) on 4 vCPUs (AMD EPYC), summing to 1.7 min.", "Our DFT code, r²SCAN+U single point, 8 runs (spin-polarised): from 11 s (20 atoms, 5×5×5 k-mesh, light settings) to 87 s (40 atoms, 108 k-points, light settings) on 16 vCPUs (AMD EPYC), summing to 5.7 min.", "Our DFT code, r²SCAN+U search for the lowest filling of the orbitals (20 atoms, 3×3×3 k-mesh, spin-polarised, light settings): 30 s on 4 vCPUs (AMD EPYC).", "Our DFT code, r²SCAN+U relaxation, 2 runs (spin-polarised, 5 steps): 14 s (20 atoms, 6×6×6 k-mesh) and 41 s (40 atoms, 5×5×5 k-mesh) on 16 vCPUs (AMD EPYC).", "Our DFT code, r²SCAN+U single point with band energies, 2 runs (40 atoms, 5×5×5 k-mesh, spin-polarised): 24 s (bands at 17 k-points) and 29 s (bands at 9 k-points) on 16 vCPUs (AMD EPYC).", "Together these used 2.1 vCPU-hours."]}}